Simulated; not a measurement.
{"formula": "HfO2", "space_group": "I4_1/amd", "property": "electric field gradients and quadrupole couplings", "method": {"name": "r²SCAN", "program": "dft", "known_error": "In our tests on 74 crystals, 83 quadrupole couplings of various elements lay typically 10% from the measured ones, and within 25% four times in five, though small ones can be far off."}, "notes": ["The gradients are for atoms at rest. Vzz is the tensor's principal value of largest size. A coupling is the size of eQVzz/h, for the isotope's tabulated quadrupole moment Q (Stone, IAEA, INDC(NDS)-0833, 2021).", "Spin–orbit coupling is left out, which can move the gradients at and beside Hf. In our tests it moved some heavy elements' by next to nothing, and Bi's in Bi₂Se₃ by over half.", "The remaining notes are on the crystal's structure and ground state.", "The gap in r²SCAN is typically 20 to 30% too narrow, by our tests."], "values": {"sites": {"Hf": {"Vzz_1e21_V_per_m2": 5.36, "asymmetry": 0.0, "isotope": "177Hf", "quadrupole_coupling_size_MHz": 437, "highest_NQR_line_MHz": 93.6}, "O": {"Vzz_1e21_V_per_m2": 0.58, "asymmetry": 0.57, "Vzz_axis": "at right angles to c", "isotope": "17O", "quadrupole_coupling_size_MHz": 0.357, "highest_NQR_line_MHz": 0.101}}}, "structure": {"origin_choice": 2, "cell": {"a": 3.993, "c": 10.546}, "sites": [["Hf", "4a", 0, 0.75, 0.125], ["O", "8e", 0, 0.25, 0.0771]], "relaxed_in": "r²SCAN", "starting_structure": "a calculated one from the Open Quantum Materials Database"}, "ground_state": {"method": "r²SCAN", "program": "dft", "energy_above_hull_meV_per_atom": 33, "magnetic_order": "none"}, "notes_on_the_results": {"notes": ["By Löwdin's projections, O's p orbital along the axis of Vzz holds 1.64 electrons, and the two across it 1.69 each on average. These counts move charge from anions to cations, so they compare only between sites with like neighbours, and to about 0.03 electron. In our tests an imbalance of under 0.2 electron followed the gradient poorly.", "The remaining notes are on the crystal's structure and ground state.", "The crystal lies 33 meV per atom above another structure of this formula, a measured one (COD 1528988) in space group P2_1/c."]}, "run_times": {"this_property": ["r²SCAN single point with electric field gradients (6 atoms, 512 k-points): 7 s on 4 vCPUs (AMD EPYC).", "r²SCAN single point (6 atoms, 512 k-points): 8 s on 4 vCPUs (AMD EPYC).", "Together these used 60 vCPU-seconds."]}}